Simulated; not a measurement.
{"formula": "AgAu2Zn6", "space_group": "C2/m", "property": "relaxed structure and formation energy", "method": {"name": "r²SCAN", "program": "dft", "known_error": "On alloys and other crystals with few anions or none in our tests, it missed measured formation enthalpies by 0.05 eV per atom and volumes by 1.5% on average. Its competing phases and elements may have used any of our builds. Put on one zero, their energies agreed within 0.13 meV per atom in nine of ten, but about one magnetic run in fifty ended in another state."}, "notes": ["The values with spin–orbit coupling rest on a further run, with no atom moved. All the others leave it out.", "The hull is built from a list of measured and predicted phases of these elements, in the same method. Most of those were relaxed by a learned potential and then loosely by DFT, which in a few left the potential's cell as it was.", "In our tests the cohesive energies of 22 transition metals missed by 0.4 eV per atom on average, and a compound carries its elements' errors in proportion.", "The states at the Fermi level are averaged over about 0.1 eV.", "A label such as Zn1 counts that element's sites, in the structure's order.", "The crystal's structure is within 0.1 Å of space group Immm.", "The formation energy is relative to fcc Ag, fcc Au and hcp Zn.", "Our list of phases has no other structure of this formula, so none was compared."], "values": {"formation_energy_eV_per_atom": -0.098, "energy_above_hull_meV_per_atom": 63, "cohesive_energy_eV_per_atom": 2.16, "band_gap_eV": 0.0, "states_at_fermi_level_per_eV_per_atom": 0.28, "unenhanced_sommerfeld_coefficient_mJ_per_K2_per_mol_of_atoms": 0.66, "density_g_per_cm3": 10.0, "volume_Å3_per_atom": 16.5, "magnetic_order": "none", "formation_energy_with_spin_orbit_eV_per_atom": -0.107, "band_gap_with_spin_orbit_eV": 0.0, "states_at_fermi_level_with_spin_orbit_per_eV_per_atom": 0.28, "dimensions_of_bonding": 3, "is_polar": false, "nearest_neighbours_Å": {"Ag–Zn": 2.62, "Au–Zn": 2.62}, "neighbours": {"Ag": "8 Zn (4 at 2.62 and 4 at 2.71 Å) and 2 Ag at 3.09 Å", "Au": "8 Zn (2 at 2.62, 2 at 2.63 and 4 at 2.69 Å) and 2 Au at 3.09 Å", "Zn1": "2 Au at 2.63 Å, 2 Ag at 2.71 Å and 7 Zn at 2.78 to 3.09 Å", "Zn2": "3 Au (1 at 2.62 and 2 at 2.69 Å), 1 Ag at 2.62 Å and 7 Zn at 2.78 to 3.09 Å"}, "lowest_mixture_of_other_formulas": [{"formula": "AuZn3", "space_group": "Pm-3n", "share_of_atoms": 0.741, "formation_energy_eV_per_atom": -0.18, "structure_is_from": "the Materials Project"}, {"formula": "AgAuZn2", "space_group": "Fm-3m", "share_of_atoms": 0.148, "formation_energy_eV_per_atom": -0.158, "structure_is_from": "the Materials Project"}, {"formula": "Ag2Zn", "space_group": "P-62m", "share_of_atoms": 0.111, "formation_energy_eV_per_atom": -0.038, "structure_is_from": "Alexandria"}], "energy_above_that_mixture_meV_per_atom": 63}, "structure": {"cell": {"a": 13.532, "b": 7.281, "c": 3.092, "beta": 102.93}, "sites": [["Ag", "2a", 0, 0, 0], ["Au", "4i", 0.3316, 0, 0.3313], ["Zn", "4h", 0, 0.3062, 0.5], ["Zn", "8j", 0.1658, 0.198, 0.1666]], "relaxed_in": "r²SCAN", "before_relaxation": {"source": "a calculated one from the Alexandria database", "space_group": "C2/m", "cell": {"a": 13.533, "b": 7.393, "c": 3.165, "beta": 101.02}, "sites": [["Ag", "2a", 0, 0, 0], ["Au", "4i", 0.332, 0, 0.3328], ["Zn", "4h", 0, 0.3068, 0.5], ["Zn", "8j", 0.1662, 0.1973, 0.1695]]}}, "notes_on_the_results": {"notes": ["DFT reaches this structure both by itself and after a learned potential has taken the relaxation's first steps. No distortion of lower symmetry was looked for, except any that an order of spins or orbitals brings, so the crystal may be unstable against one.", "No lower state came from starting with parallel spins."]}, "run_times": {"relaxation_and_ground_state": ["The learned potential PET-MAD, first guess at the structure, which DFT may not use (9 atoms): 16 s on 4 vCPUs (AMD EPYC).", "r²SCAN single point, 5 runs (9 atoms): from 10 s (216 k-points, light settings) to 20 s (216 k-points, spin-polarised, light settings) on 4 vCPUs (Intel Xeon), summing to 69 s.", "r²SCAN relaxation, 3 runs (9 atoms): from 11 s (270 k-points, 7 steps) to 20 s (640 k-points, 5 steps) on 16 vCPUs, summing to 48 s.", "r²SCAN relaxation (9 atoms, 100 k-points, 5 steps): 15 s on 4 vCPUs (Intel Xeon).", "r²SCAN single point with band energies (9 atoms, 351 k-points, bands at 418 k-points): 11 s on 16 vCPUs (Intel Xeon).", "r²SCAN single point with density of states (9 atoms, 144 k-points, 1,152-point k-mesh for the density of states): 10 s on 16 vCPUs (AMD EPYC).", "r²SCAN+SOC single point with density of states (9 atoms, 144 k-points, 1,152-point k-mesh for the density of states): 31 s on 16 vCPUs (AMD EPYC).", "Together these used 33 vCPU-minutes."]}}